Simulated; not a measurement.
{"formula": "BaSnTe2", "space_group": "P4/mmm", "property": "band gap", "method": {"name": "HSE06, without phonons or spin–orbit coupling, but for the values that name the coupling", "program": "dft", "known_error": "In our tests on 27 semiconductors to which it gave under 1 eV, HSE06 missed the measured gap by 0.2 eV on average."}, "notes": ["The change that spin–orbit coupling makes to the gap is from HSE06 made self-consistent with it.", "In our tests on 16 gaps under 4 eV, HSE06 with the coupling was 0.2 eV narrower than measured on average, and it can be 1 eV narrower in an ionic crystal."], "structure": {"cell": {"a": 4.753, "c": 6.727}, "sites": [["Ba", "1a", 0, 0, 0], ["Sn", "1d", 0.5, 0.5, 0.5], ["Te", "1b", 0, 0, 0.5], ["Te", "1c", 0.5, 0.5, 0]], "relaxed_in": "r²SCAN+rVV10", "starting_structure": "a calculated one from the Open Quantum Materials Database"}, "values": {"band_gap_eV": 0.97, "gap_type": "direct", "valence_top_at": "R", "conduction_bottom_at": "R", "least_direct_gap_eV": 0.97, "band_gap_with_spin_orbit_eV": 0.74, "least_direct_gap_with_spin_orbit_eV": 0.74}, "ground_state": {"method": "r²SCAN+rVV10", "program": "dft", "energy_above_hull_meV_per_atom": 97, "band_gap_eV": 0.78, "band_gap_with_spin_orbit_eV": 0.55, "magnetic_order": "none"}, "notes_on_the_results": {"notes": ["The remaining notes are on the crystal's structure and ground state.", "Another structure of this formula, one built by analogy with a form of BaSnS₂, in space group P2_1/c, lies 72 meV per atom below the crystal."]}, "run_times": {"this_property": ["HSE06 single point with band energies (4 atoms, 108 k-points, bands at 3 k-points): 12 s on 16 vCPUs (AMD EPYC).", "HSE06 single point (4 atoms, 32 k-points): 7 s on 16 vCPUs (AMD EPYC).", "HSE06+SOC single point (4 atoms, 32 k-points): 44 s on 16 vCPUs (Intel Xeon).", "Together these used 17 vCPU-minutes."]}}